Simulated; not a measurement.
{"series": "A molecule breaks one of a surface atom's bonds (the etchant: HF; the proton's relay: a group of the surface; the surface: amorphous Si₃N₄ with 4.3 NH₂ and 4.3 NH per nm²; the site: 1; the bond: to *N (a back bond); the atom's bonds to the solid: 3)", "what_changes": "the atom's end groups", "about": "These values are gathered from the members' own records, and the series may have further members that aren't given here. A pair of members is compared in the methods that have both. The methods disagree on it if two put it in opposite orders, each by more than any stated margin, and it's otherwise too close to tell if one is within that margin. Signs are counted likewise. A percentage is null where the mean size is within the margin. Agreement between methods doesn't show that they're right.", "quantities": [{"quantity": "the barrier from the lowest earlier minimum on the surface to the saddle, in eV", "methods_and_checks": ["Plane-wave PAW DFT on slabs in VASP 6.6.1, with no zero-point terms. A learned potential proposed the structures, r²SCAN+rVV10 converged them, and any other method is a single point on those. Where 17 saddles from the same search were set against experiments, mostly for small molecules on silicon and metals, r²SCAN+rVV10's energy from the gas was off by 0.38 eV on average (70% of their mean size), and too low in 16. Against seven measured activation energies of eliminations from silanes, halodisilanes and germanes in the gas, r²SCAN+rVV10 with zero-point terms was off by 0.18 eV on average (8%), and missed our mark on the changes between like reactions (0.28 eV off, or about 100% of their mean size). On those molecules ωB97M-V (7%) and CCSD(T) (5%) met our marks. The highest step of one atom's removal didn't predict the measured activation energies of eight whole etches of Si and SiO₂, and missed our mark. Three of those, all by halogens or their atoms, had a stage for which no path to a stable product was found, and the other five were off by 0.8 eV on average (about 80%). These checks, and any counts of repeated searches, are from calculations in our DFT code, another code. The quickest 26 of 28 steps that were searched afresh in both codes had the same sort of outcome, though in one a search found only a part of the path. Their r²SCAN+rVV10 barriers and other energies differed by a mean 0.018 eV (under 2%), and by at most 0.05 eV but for two reaction energies (0.13 and 0.28 eV), whose searches probably found different products. The other 2 weren't compared. RPBE has no dispersion term, so can put a state that dispersion binds, as it does a large adsorbed molecule, far too high. The methods' agreement is therefore also counted without it."], "members": [{"member": "(NH₂)", "note": "Its own record lists a doubt.", "r²SCAN+rVV10": 1.43, "HSE06-D3(BJ)": 1.53, "rev-vdW-DF2": 1.37, "RPBE": 1.55}, {"member": "F", "note": "Its own record lists a doubt.", "r²SCAN+rVV10": 1.48, "HSE06-D3(BJ)": 1.59, "rev-vdW-DF2": 1.44, "RPBE": 1.6}], "agreement": {"margin": 0.03, "all methods but RPBE": {"on_each_member's_sign": {"agree": 2, "disagree": 0}, "on_each_pair's_order": {"agree": 1, "disagree": 0}}, "all methods": {"on_each_member's_sign": {"agree": 2, "disagree": 0}, "on_each_pair's_order": {"agree": 1, "disagree": 0}}, "HSE06-D3(BJ) against r²SCAN+rVV10": {"on_each_member's_sign": {"agree": 2, "disagree": 0}, "on_each_pair's_order": {"agree": 1, "disagree": 0}, "mean_difference": 0.105, "mean_absolute_difference_as_percent_of_the_mean_size": 7.2, "mean_absolute_difference_in_changes_between_members_as_percent_of_their_mean_size": 20.0}, "rev-vdW-DF2 against r²SCAN+rVV10": {"on_each_member's_sign": {"agree": 2, "disagree": 0}, "on_each_pair's_order": {"agree": 1, "disagree": 0}, "mean_difference": -0.05, "mean_absolute_difference_as_percent_of_the_mean_size": 3.4, "mean_absolute_difference_in_changes_between_members_as_percent_of_their_mean_size": 40.0}, "RPBE against r²SCAN+rVV10": {"on_each_member's_sign": {"agree": 2, "disagree": 0}, "on_each_pair's_order": {"agree": 1, "disagree": 0}, "mean_difference": 0.12, "mean_absolute_difference_as_percent_of_the_mean_size": 8.2, "mean_absolute_difference_in_changes_between_members_as_percent_of_their_mean_size": 0.0}}}, {"quantity": "the largest rise on the whole way from the reactants to the products, any desorption included, in eV", "methods_and_checks": ["Plane-wave PAW DFT on slabs in VASP 6.6.1, with no zero-point terms. A learned potential proposed the structures, r²SCAN+rVV10 converged them, and any other method is a single point on those. Where 17 saddles from the same search were set against experiments, mostly for small molecules on silicon and metals, r²SCAN+rVV10's energy from the gas was off by 0.38 eV on average (70% of their mean size), and too low in 16. Against seven measured activation energies of eliminations from silanes, halodisilanes and germanes in the gas, r²SCAN+rVV10 with zero-point terms was off by 0.18 eV on average (8%), and missed our mark on the changes between like reactions (0.28 eV off, or about 100% of their mean size). On those molecules ωB97M-V (7%) and CCSD(T) (5%) met our marks. The highest step of one atom's removal didn't predict the measured activation energies of eight whole etches of Si and SiO₂, and missed our mark. Three of those, all by halogens or their atoms, had a stage for which no path to a stable product was found, and the other five were off by 0.8 eV on average (about 80%). These checks, and any counts of repeated searches, are from calculations in our DFT code, another code. The quickest 26 of 28 steps that were searched afresh in both codes had the same sort of outcome, though in one a search found only a part of the path. Their r²SCAN+rVV10 barriers and other energies differed by a mean 0.018 eV (under 2%), and by at most 0.05 eV but for two reaction energies (0.13 and 0.28 eV), whose searches probably found different products. The other 2 weren't compared. RPBE has no dispersion term, so can put a state that dispersion binds, as it does a large adsorbed molecule, far too high. The methods' agreement is therefore also counted without it."], "members": [{"member": "(NH₂)", "note": "Its own record lists a doubt.", "r²SCAN+rVV10": 1.43, "HSE06-D3(BJ)": 1.53, "rev-vdW-DF2": 1.37, "RPBE": 1.55}, {"member": "F", "note": "Its own record lists a doubt.", "r²SCAN+rVV10": 1.48, "HSE06-D3(BJ)": 1.59, "rev-vdW-DF2": 1.44, "RPBE": 1.6}], "agreement": {"margin": 0.03, "all methods but RPBE": {"on_each_member's_sign": {"agree": 2, "disagree": 0}, "on_each_pair's_order": {"agree": 1, "disagree": 0}}, "all methods": {"on_each_member's_sign": {"agree": 2, "disagree": 0}, "on_each_pair's_order": {"agree": 1, "disagree": 0}}, "HSE06-D3(BJ) against r²SCAN+rVV10": {"on_each_member's_sign": {"agree": 2, "disagree": 0}, "on_each_pair's_order": {"agree": 1, "disagree": 0}, "mean_difference": 0.105, "mean_absolute_difference_as_percent_of_the_mean_size": 7.2, "mean_absolute_difference_in_changes_between_members_as_percent_of_their_mean_size": 20.0}, "rev-vdW-DF2 against r²SCAN+rVV10": {"on_each_member's_sign": {"agree": 2, "disagree": 0}, "on_each_pair's_order": {"agree": 1, "disagree": 0}, "mean_difference": -0.05, "mean_absolute_difference_as_percent_of_the_mean_size": 3.4, "mean_absolute_difference_in_changes_between_members_as_percent_of_their_mean_size": 40.0}, "RPBE against r²SCAN+rVV10": {"on_each_member's_sign": {"agree": 2, "disagree": 0}, "on_each_pair's_order": {"agree": 1, "disagree": 0}, "mean_difference": 0.12, "mean_absolute_difference_as_percent_of_the_mean_size": 8.2, "mean_absolute_difference_in_changes_between_members_as_percent_of_their_mean_size": 0.0}}}, {"quantity": "the saddle's energy from the gas, in eV", "methods_and_checks": ["Plane-wave PAW DFT on slabs in VASP 6.6.1, with no zero-point terms. A learned potential proposed the structures, r²SCAN+rVV10 converged them, and any other method is a single point on those. Where 17 saddles from the same search were set against experiments, mostly for small molecules on silicon and metals, r²SCAN+rVV10's energy from the gas was off by 0.38 eV on average (70% of their mean size), and too low in 16. Against seven measured activation energies of eliminations from silanes, halodisilanes and germanes in the gas, r²SCAN+rVV10 with zero-point terms was off by 0.18 eV on average (8%), and missed our mark on the changes between like reactions (0.28 eV off, or about 100% of their mean size). On those molecules ωB97M-V (7%) and CCSD(T) (5%) met our marks. The highest step of one atom's removal didn't predict the measured activation energies of eight whole etches of Si and SiO₂, and missed our mark. Three of those, all by halogens or their atoms, had a stage for which no path to a stable product was found, and the other five were off by 0.8 eV on average (about 80%). These checks, and any counts of repeated searches, are from calculations in our DFT code, another code. The quickest 26 of 28 steps that were searched afresh in both codes had the same sort of outcome, though in one a search found only a part of the path. Their r²SCAN+rVV10 barriers and other energies differed by a mean 0.018 eV (under 2%), and by at most 0.05 eV but for two reaction energies (0.13 and 0.28 eV), whose searches probably found different products. The other 2 weren't compared. RPBE has no dispersion term, so can put a state that dispersion binds, as it does a large adsorbed molecule, far too high. The methods' agreement is therefore also counted without it."], "members": [{"member": "(NH₂)", "note": "Its own record lists a doubt.", "r²SCAN+rVV10": 0.42, "HSE06-D3(BJ)": 0.59, "rev-vdW-DF2": 0.4, "RPBE": 0.91}, {"member": "F", "note": "Its own record lists a doubt.", "r²SCAN+rVV10": 0.62, "HSE06-D3(BJ)": 0.81, "rev-vdW-DF2": 0.63, "RPBE": 1.12}], "agreement": {"margin": 0.03, "all methods but RPBE": {"on_each_member's_sign": {"agree": 2, "disagree": 0}, "on_each_pair's_order": {"agree": 1, "disagree": 0}}, "all methods": {"on_each_member's_sign": {"agree": 2, "disagree": 0}, "on_each_pair's_order": {"agree": 1, "disagree": 0}}, "HSE06-D3(BJ) against r²SCAN+rVV10": {"on_each_member's_sign": {"agree": 2, "disagree": 0}, "on_each_pair's_order": {"agree": 1, "disagree": 0}, "mean_difference": 0.18, "mean_absolute_difference_as_percent_of_the_mean_size": 34.6, "mean_absolute_difference_in_changes_between_members_as_percent_of_their_mean_size": 10.0}, "rev-vdW-DF2 against r²SCAN+rVV10": {"on_each_member's_sign": {"agree": 2, "disagree": 0}, "on_each_pair's_order": {"agree": 1, "disagree": 0}, "mean_difference": -0.005, "mean_absolute_difference_as_percent_of_the_mean_size": 2.9, "mean_absolute_difference_in_changes_between_members_as_percent_of_their_mean_size": 15.0}, "RPBE against r²SCAN+rVV10": {"on_each_member's_sign": {"agree": 2, "disagree": 0}, "on_each_pair's_order": {"agree": 1, "disagree": 0}, "mean_difference": 0.495, "mean_absolute_difference_as_percent_of_the_mean_size": 95.2, "mean_absolute_difference_in_changes_between_members_as_percent_of_their_mean_size": 5.0}}}, {"quantity": "the adsorption energy, in eV", "methods_and_checks": ["Plane-wave PAW DFT on slabs in VASP 6.6.1, with no zero-point terms. A learned potential proposed the structures, r²SCAN+rVV10 converged them, and any other method is a single point on those. Where 17 saddles from the same search were set against experiments, mostly for small molecules on silicon and metals, r²SCAN+rVV10's energy from the gas was off by 0.38 eV on average (70% of their mean size), and too low in 16. Against seven measured activation energies of eliminations from silanes, halodisilanes and germanes in the gas, r²SCAN+rVV10 with zero-point terms was off by 0.18 eV on average (8%), and missed our mark on the changes between like reactions (0.28 eV off, or about 100% of their mean size). On those molecules ωB97M-V (7%) and CCSD(T) (5%) met our marks. The highest step of one atom's removal didn't predict the measured activation energies of eight whole etches of Si and SiO₂, and missed our mark. Three of those, all by halogens or their atoms, had a stage for which no path to a stable product was found, and the other five were off by 0.8 eV on average (about 80%). These checks, and any counts of repeated searches, are from calculations in our DFT code, another code. The quickest 26 of 28 steps that were searched afresh in both codes had the same sort of outcome, though in one a search found only a part of the path. Their r²SCAN+rVV10 barriers and other energies differed by a mean 0.018 eV (under 2%), and by at most 0.05 eV but for two reaction energies (0.13 and 0.28 eV), whose searches probably found different products. The other 2 weren't compared. RPBE has no dispersion term, so can put a state that dispersion binds, as it does a large adsorbed molecule, far too high. The methods' agreement is therefore also counted without it."], "members": [{"member": "(NH₂)", "note": "Its own record lists a doubt.", "r²SCAN+rVV10": -1.01, "HSE06-D3(BJ)": -0.94, "rev-vdW-DF2": -0.97, "RPBE": -0.64}, {"member": "F", "note": "Its own record lists a doubt.", "r²SCAN+rVV10": -0.86, "HSE06-D3(BJ)": -0.78, "rev-vdW-DF2": -0.81, "RPBE": -0.48}], "agreement": {"margin": 0.03, "all methods but RPBE": {"on_each_member's_sign": {"agree": 2, "disagree": 0}, "on_each_pair's_order": {"agree": 1, "disagree": 0}}, "all methods": {"on_each_member's_sign": {"agree": 2, "disagree": 0}, "on_each_pair's_order": {"agree": 1, "disagree": 0}}, "HSE06-D3(BJ) against r²SCAN+rVV10": {"on_each_member's_sign": {"agree": 2, "disagree": 0}, "on_each_pair's_order": {"agree": 1, "disagree": 0}, "mean_difference": 0.075, "mean_absolute_difference_as_percent_of_the_mean_size": 8.0, "mean_absolute_difference_in_changes_between_members_as_percent_of_their_mean_size": 6.7}, "rev-vdW-DF2 against r²SCAN+rVV10": {"on_each_member's_sign": {"agree": 2, "disagree": 0}, "on_each_pair's_order": {"agree": 1, "disagree": 0}, "mean_difference": 0.045, "mean_absolute_difference_as_percent_of_the_mean_size": 4.8, "mean_absolute_difference_in_changes_between_members_as_percent_of_their_mean_size": 6.7}, "RPBE against r²SCAN+rVV10": {"on_each_member's_sign": {"agree": 2, "disagree": 0}, "on_each_pair's_order": {"agree": 1, "disagree": 0}, "mean_difference": 0.375, "mean_absolute_difference_as_percent_of_the_mean_size": 40.1, "mean_absolute_difference_in_changes_between_members_as_percent_of_their_mean_size": 6.7}}}, {"quantity": "the reaction energy, in eV", "methods_and_checks": ["Plane-wave PAW DFT on slabs in VASP 6.6.1, with no zero-point terms. A learned potential proposed the structures, r²SCAN+rVV10 converged them, and any other method is a single point on those. Where 17 saddles from the same search were set against experiments, mostly for small molecules on silicon and metals, r²SCAN+rVV10's energy from the gas was off by 0.38 eV on average (70% of their mean size), and too low in 16. Against seven measured activation energies of eliminations from silanes, halodisilanes and germanes in the gas, r²SCAN+rVV10 with zero-point terms was off by 0.18 eV on average (8%), and missed our mark on the changes between like reactions (0.28 eV off, or about 100% of their mean size). On those molecules ωB97M-V (7%) and CCSD(T) (5%) met our marks. The highest step of one atom's removal didn't predict the measured activation energies of eight whole etches of Si and SiO₂, and missed our mark. Three of those, all by halogens or their atoms, had a stage for which no path to a stable product was found, and the other five were off by 0.8 eV on average (about 80%). These checks, and any counts of repeated searches, are from calculations in our DFT code, another code. The quickest 26 of 28 steps that were searched afresh in both codes had the same sort of outcome, though in one a search found only a part of the path. Their r²SCAN+rVV10 barriers and other energies differed by a mean 0.018 eV (under 2%), and by at most 0.05 eV but for two reaction energies (0.13 and 0.28 eV), whose searches probably found different products. The other 2 weren't compared. RPBE has no dispersion term, so can put a state that dispersion binds, as it does a large adsorbed molecule, far too high. The methods' agreement is therefore also counted without it."], "members": [{"member": "(NH₂)", "note": "Its own record lists a doubt. It's to the lowest product found. The path's own is -2.14 eV in r²SCAN+rVV10.", "r²SCAN+rVV10": -2.21, "HSE06-D3(BJ)": -2.07, "rev-vdW-DF2": -1.98, "RPBE": -1.67}, {"member": "F", "note": "Its own record lists a doubt.", "r²SCAN+rVV10": -2.08, "HSE06-D3(BJ)": -1.93, "rev-vdW-DF2": -1.84, "RPBE": -1.58}], "agreement": {"margin": 0.03, "all methods but RPBE": {"on_each_member's_sign": {"agree": 2, "disagree": 0}, "on_each_pair's_order": {"agree": 1, "disagree": 0}}, "all methods": {"on_each_member's_sign": {"agree": 2, "disagree": 0}, "on_each_pair's_order": {"agree": 1, "disagree": 0}}, "HSE06-D3(BJ) against r²SCAN+rVV10": {"on_each_member's_sign": {"agree": 2, "disagree": 0}, "on_each_pair's_order": {"agree": 1, "disagree": 0}, "mean_difference": 0.145, "mean_absolute_difference_as_percent_of_the_mean_size": 6.8, "mean_absolute_difference_in_changes_between_members_as_percent_of_their_mean_size": 7.7}, "rev-vdW-DF2 against r²SCAN+rVV10": {"on_each_member's_sign": {"agree": 2, "disagree": 0}, "on_each_pair's_order": {"agree": 1, "disagree": 0}, "mean_difference": 0.235, "mean_absolute_difference_as_percent_of_the_mean_size": 11.0, "mean_absolute_difference_in_changes_between_members_as_percent_of_their_mean_size": 7.7}, "RPBE against r²SCAN+rVV10": {"on_each_member's_sign": {"agree": 2, "disagree": 0}, "on_each_pair's_order": {"agree": 1, "disagree": 0}, "mean_difference": 0.52, "mean_absolute_difference_as_percent_of_the_mean_size": 24.2, "mean_absolute_difference_in_changes_between_members_as_percent_of_their_mean_size": 30.8}}}]}